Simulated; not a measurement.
{"formula": "Ba2Np3S8", "space_group": "C2/m", "property": "effective masses", "method": {"name": "r²SCAN+rVV10 without spin–orbit coupling or phonons, as the bare bands' conductivity masses, averaged over each edge's carriers at 300 K", "program": "The DFT code and BoltzTraP2 26.3.1"}, "notes": ["A carrier's mass is the harmonic mean over directions.", "The distance to the next band is the least at one k-point, among the states within 0.1 eV of the edge.", "A density-of-states mass is that of one band with both spins which would hold as many carriers.", "The moments are held in their order, which a real crystal may have lost at 300 K. Another order, even of nearly the same energy, can halve or double a heavy mass.", "Values are capped at 50 mₑ. A heavier mass is only rough, and the interpolation's noise can make it far too light.", "In reality an actinide's 5f bands are much changed by spin–orbit coupling and by correlation, which are left out, so the figures for any edge that is made of them are only a rough guide.", "Coordinates of k are in the reciprocal axes of the conventional cell.", "The remaining notes are on the crystal's structure and ground state.", "A partly filled 5f shell has several states in r²SCAN, and a calculation can end in one that is up to 0.1 eV per atom above the lowest, with another gap and another ranking of the magnetic orders.", "The ground state's moments on neptunium are the spins alone, without the orbital moments that spin–orbit coupling brings. The real moments on neptunium, and their order, may be quite different, or they may vanish.", "r²SCAN puts the filled 5f levels of neptunium too high and the empty ones too low, so the real gap may be much wider than r²SCAN's.", "r²SCAN+rVV10 can choose the wrong magnetic order, or give one to a crystal that really has none."], "caution": "Some of these results are doubtful; see the notes after them.", "structure": {"cell": {"a": 14.728, "b": 8.197, "c": 6.961, "beta": 109.69}, "sites": [["Ba", "4i", 0.2753, 0, 0.8374], ["Np", "2a", 0, 0, 0], ["Np", "4h", 0, 0.257, 0.5], ["S", "4i", 0.1022, 0, 0.4075], ["S", "4i", 0.386, 0, 0.5259], ["S", "8j", 0.1073, 0.2219, 0.8955]], "relaxed_in": "r²SCAN+rVV10", "starting_structure": "a calculated one from the Alexandria database"}, "values": {"electron_mass_mₑ": 11, "electron_masses_by_direction_mₑ": {"along c": 5.1, "along b": 17, "normal to the bc plane": "over 50"}, "electron_density_of_states_mass_mₑ": 10, "effective_density_of_conduction_states_at_300_K_per_cm3": 8e+20, "conduction_bottom_at": "near k = (0, 0.6, 0)", "distance_to_the_next_conduction_band_of_its_spin_eV": 0.0, "distance_to_the_conduction_bottom_of_the_other_spin_eV": 0.87, "hole_mass_mₑ": 8.0, "hole_masses_by_direction_mₑ": {"at 7° from a": 6.1, "along b": 7.5, "at 7° from the normal to the ab plane": 13}, "hole_density_of_states_mass_mₑ": 7.3, "effective_density_of_valence_states_at_300_K_per_cm3": 4.9e+20, "valence_top_at": "zone-boundary point k = (0, 0, 0.5)", "distance_to_the_next_valence_band_of_its_spin_eV": 0.0, "distance_to_the_valence_top_of_the_other_spin_eV": 0.77}, "ground_state": {"method": "r²SCAN+rVV10", "program": "dft", "energy_above_hull_meV_per_atom": 79, "magnetic_order": "ferromagnetic", "kind_of_order_is_decided_in_this_method": false}, "notes_on_the_results": {"notes": ["Electrons, whose edge lies at a point near k = (0, 0.6, 0): 5.10 mₑ along c, 16.9 along b and 120 normal to the bc plane, with a harmonic mean of 11.4. Their density-of-states mass, that of one band with both spins which would hold as many carriers as all their valleys do, is 10.1 mₑ. At the edge's own wavevector, the next band of its spin lies 0.09 eV higher. Among the states within 0.1 eV of the edge, that vertical distance falls to zero. The other spin's edge lies about 0.87 eV higher.", "Two bands of one spin meet at the valence top, to within 5 meV.", "HSE06 puts the conduction bottom at Γ, so the electrons' masses may differ from these.", "HSE06 puts the valence top at zone-boundary point k = (0.5, 0.5, 0), so the holes' masses may differ from these.", "The gap of these bands, 0.97 eV, is well under HSE06's, 2.16, so their edges may be other states than the real ones, or have other shapes.", "The remaining notes are on the crystal's structure and ground state.", "The magnetic order is undecided, since the lowest states are too close to rank with confidence.", "The magnetic order is in doubt, since the runs that ranked the orders may have filled the orbitals differently."], "on_the_method": {"known_error": "We have no test on magnets or on bands as narrow as its electrons' and holes', whose masses depend strongly on the functional, and whose real carriers often hop as small polarons."}}, "run_times": {"this_property": ["r²SCAN+rVV10 single point with band energies, 5 runs (13 atoms, 120 k-points, spin-polarised): from 2.7 min (bands at 320 k-points) to 8.5 min (bands at 266 k-points) on 16 vCPUs, summing to 25 min.", "BoltzTraP2, band interpolation and Boltzmann transport (13 atoms, 12 bands, 563 irreducible k-points): 6 s on 4 vCPUs (AMD EPYC).", "Together these used 6.6 vCPU-hours."]}}